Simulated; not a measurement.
{"reaction": "Zr(tBu)Cl3 → ZrCl3 + tBu", "what": "Loss of tBu from (tert-butyl)trichlorozirconium as a radical, in the gas", "ligands": {"tBu": "tert-butyl"}, "about": "Each species is calculated as one uncharged molecule in vacuum, in its lowest form found, whatever its form in a real solid, liquid or vapour. Molecules are chosen to fill series, and some have never been made.", "series": ["Loss of tBu from M(tBu)Cl3 as a radical, in the gas", "Loss of X from ZrCl3X as a radical, in the gas", "Loss of tBu from Zr(tBu)Z3 as a radical, in the gas"], "method": {"program": "The DFT code, in Gaussian basis sets, with all electrons and scalar relativity (X2C).", "structures": "Shapes, conformers and spins were searched with the learned potential OrbMol-v2. The lowest few of each spin were then relaxed in PBE0-D3(BJ), which also gave the harmonic vibrations. That used x2c-TZVPPall on C and H, and the energies' basis on other atoms.", "energies": "Single points on those structures, each with a search for lower electronic states, in x2c-TZVPPall (quadruple zeta from K on) with added diffuse functions, and with no counterpoise correction. Open shells are unrestricted, and so is a singlet where that lowers it. Each species has the spin that is lowest in ωB97M-V, which is the main method. ωB97M(2) is a double hybrid. Its second-order term can fail badly for a partly filled d shell, above all in the first row.", "CCSD(T)": "On restricted Hartree–Fock orbitals, in x2c-TZVPPall, plus MP2's change on going to x2c-QZVPPall with added diffuse functions. Hf to Hg instead have cc-pwCVTZ-PP and cc-pwCVQZ-PP, with core potentials. The valence is correlated, with any shells just under it, and the rest is frozen. It isn't extrapolated to a complete basis.", "thermal_terms": "An ideal gas at 1 bar, of rigid rotors with PBE0-D3(BJ)'s unscaled harmonic vibrations. The entropy of modes under about 100 cm⁻¹ is damped by Grimme's formula. Only one conformer counts, so entropies and free energies of floppy molecules are rough. All the methods share these terms, and the spin–orbit shift.", "charges_and_bond_orders": "Intrinsic charges and spin populations come from the DFT code's own form of intrinsic atomic orbitals, and bond orders are Wiberg–Mayer indices in similar orbitals.", "spin_orbit_coupling": "Its shift is that of self-consistent two-component PBE0, in a triple-zeta basis with spin–orbit core potentials on heavy atoms. A light degenerate radical has its first-order lowering instead, and a free F, Cl or Br atom has its hydride's shift plus that lowering (an atom's from the DFT code's built-in PBE atom)."}, "check_against_measurements": "This reaction counts as unchecked, as the check had too few cases like it. On 30 measured transition metals' bond enthalpies (nearly all to F, Cl or methyl, and none of them to Zr or Hf), ωB97M-V is off by a mean of 18 kJ/mol (4.8%), and passes the marks that were set beforehand.", "check_of_the_search": "Of 139 random reactions that were searched again, with 2.5 times the effort and other random starts, 0 of 263 species and 2 of 32 saddles came out over 4 kJ/mol lower. The largest fall in a barrier was 41 kJ/mol (13%). The reaction enthalpies moved by a mean of 0.1 kJ/mol (0.04%). That leaves out 1 whose repeat hadn't ended.", "products_less_reactants": {"enthalpy_at_298_K_kJ_per_mol": {"ωB97M-V": 252.1, "PBE0-D3(BJ)": 244.3, "r²SCAN-D4": 234.6, "ωB97M(2)": 258.5, "CCSD(T)": 261.7}, "agreement": "The 5 values agree on its sign. They span 27 kJ/mol, or 11% of ωB97M-V's.", "its_parts_kJ_per_mol": {"ωB97M-V electronic energy": 260.2, "spin–orbit shift": -0.1, "PBE0-D3(BJ) zero-point energy": -8.2, "heating to 298 K": 0.3}, "PBE0-D3(BJ)_entropy_at_298_K_J_per_mol_K": 185, "ωB97M-V_Gibbs_energy_at_1_bar_kJ_per_mol": {"298 K": 197, "500 K": 158, "700 K": 120}, "D3(BJ)_dispersion's_part_of_PBE0's_value_kJ_per_mol": 23.4}, "the_broken_bond_in_PBE0-D3(BJ)": {"ligand": "tBu", "distances_Å": {"Zr–C": 2.179}, "bond_order": 0.84, "relaxed_force_constant_N_per_m": 193, "ligand's_intrinsic_charge_e": -0.22, "ligand's_Bader_charge_e": -0.38, "electronic_energy_to_part_the_unrelaxed_fragments_kJ_per_mol": 293, "their_relaxation_afterwards_kJ_per_mol": {"the rest": -14, "the ligand": -27}}, "ceilings_on_the_rate": {"method": "A rough ceiling, as no path was searched: the equilibrium constant, times the rate at which the two products would rejoin if every collision of hard spheres 5 Å across did so, and at most kT/h. A barrier to rejoining, a change of spin or the need to line up makes the real rate lower, perhaps by powers of ten. It's the forward rate alone, in the high-pressure limit, so a small molecule at a reactor's pressure can be far slower, and a surface far faster. The rates aren't checked against measurements, and an error of 10 kJ/mol changes one 8-fold at 300 °C. The methods share their entropies, whose error can be tenfold too, and isn't in the spread.", "200 °C": {"log10_of_the_rate_per_s": {"ωB97M-V": -8.3, "PBE0-D3(BJ)": -7.4, "r²SCAN-D4": -6.3, "ωB97M(2)": -9.0, "CCSD(T)": -9.3}, "spread_across_methods_in_powers_of_ten": 3.0, "in_ωB97M-V": {"set_by": "the products' parting", "ΔH_kJ_per_mol": 250, "log10_of_the_prefactor_of_exp(−ΔH/RT)_per_s": 19.3}}, "300 °C": {"log10_of_the_rate_per_s": {"ωB97M-V": -3.4, "PBE0-D3(BJ)": -2.7, "r²SCAN-D4": -1.8, "ωB97M(2)": -4.0, "CCSD(T)": -4.3}, "spread_across_methods_in_powers_of_ten": 2.5, "in_ωB97M-V": {"set_by": "the products' parting", "ΔH_kJ_per_mol": 248, "log10_of_the_prefactor_of_exp(−ΔH/RT)_per_s": 19.2}}, "400 °C": {"log10_of_the_rate_per_s": {"ωB97M-V": 0.0, "PBE0-D3(BJ)": 0.6, "r²SCAN-D4": 1.4, "ωB97M(2)": -0.5, "CCSD(T)": -0.7}, "spread_across_methods_in_powers_of_ten": 2.1, "in_ωB97M-V": {"set_by": "the products' parting", "ΔH_kJ_per_mol": 247, "log10_of_the_prefactor_of_exp(−ΔH/RT)_per_s": 19.2}}}, "species": [{"species": "Zr(tBu)Cl3", "name": "(tert-butyl)trichlorozirconium", "formula": "C4H9Cl3Zr", "spin": "singlet", "starts_relaxed": {"by the learned potential": 16, "by DFT, until clearly higher": 1}, "in_PBE0-D3(BJ)": {"bonds_to_the_centre": [{"ligand": "tBu", "count": 1, "distances_Å": {"Zr–C": 2.179}, "bond_order": 0.84, "relaxed_force_constant_N_per_m": 193, "ligand's_intrinsic_charge_e": -0.22}, {"ligand": "Cl", "count": 3, "distances_Å": {"Zr–Cl": 2.339}, "bond_order": 1.01, "relaxed_force_constant_N_per_m": 216, "ligand's_intrinsic_charge_e": -0.36}], "angles_degrees": {"C–Zr–Cl": [106], "Cl–Zr–Cl": [113]}, "centre's_charge_e": {"intrinsic": 1.29, "Bader": 2.27}, "dipole_moment_D": 2.39, "highest_filled_level_eV": -7.17, "orbital_gap_eV": 5.07, "zero_point_energy_kJ_per_mol": 322.8, "entropy_at_298_K_J_per_mol_K": 470, "strongest_harmonic_infrared_bands_[cm⁻¹,km/mol]": [[416, 219], [1498, 36], [3001, 128], [3078, 46], [3113, 40]], "atoms_Å": "Zr 0.000 0.000 0.000; C 1.404 -2.207 -1.500; C 0.848 -0.825 -1.829; C 1.954 0.117 -2.293; C -0.271 -0.912 -2.861; H 0.629 -2.892 -1.146; H 2.194 -2.167 -0.746; H 1.842 -2.657 -2.401; H 2.756 0.209 -1.557; H 1.578 1.120 -2.515; H 2.408 -0.266 -3.217; H 0.120 -1.326 -3.801; H -1.083 -1.568 -2.538; H -0.696 0.067 -3.096; Cl -0.827 2.108 -0.588; Cl -1.679 -1.497 0.644; Cl 1.772 0.100 1.524"}}, {"species": "ZrCl3", "name": "zirconium trichloride", "formula": "Cl3Zr", "spin": "doublet", "⟨S²⟩_in_ωB97M-V": 0.751, "starts_relaxed": {"by the learned potential": 16, "by DFT, until clearly higher": 5}, "in_PBE0-D3(BJ)": {"bonds_to_the_centre": [{"ligand": "Cl", "count": 3, "distances_Å": {"Zr–Cl": 2.327}, "bond_order": 1.03, "relaxed_force_constant_N_per_m": 235, "ligand's_intrinsic_charge_e": -0.36}], "angles_degrees": {"Cl–Zr–Cl": [120]}, "centre's_charge_e": {"intrinsic": 1.07, "Bader": 1.92}, "centre's_intrinsic_spin_population": 1.05, "dipole_moment_D": 0.0, "highest_filled_level_eV": -6.25, "orbital_gap_eV": 3.61, "zero_point_energy_kJ_per_mol": 8.6, "entropy_at_298_K_J_per_mol_K": 342, "strongest_harmonic_infrared_bands_[cm⁻¹,km/mol]": [[423, 245]], "atoms_Å": "Zr 0.000 0.000 0.000; Cl 0.529 -2.262 0.126; Cl -2.108 0.664 -0.728; Cl 1.581 1.598 0.600"}}, {"species": "tBu", "name": "tert-butyl radical", "formula": "C4H9", "smiles": "C[C](C)C", "spin": "doublet", "⟨S²⟩_in_ωB97M-V": 0.754}], "run_times": ["search over shapes, conformers and spins, with the learned potential OrbMol-v2, 3 runs (4 to 17 atoms): 9 to 51 s each on 4 vCPUs (AMD EPYC).", "PBE0-D3(BJ) relaxations and vibrations, in the DFT code (17 atoms): 380 s on 8 vCPUs (AMD EPYC).", "single points in four functionals, with PBE0's charges and bond orders, in the DFT code (17 atoms): 123 s on 8 vCPUs (AMD EPYC).", "PBE0-D3(BJ) relaxations and vibrations, in the DFT code, 2 runs (4 to 13 atoms): 42 to 356 s each on 4 vCPUs (AMD EPYC).", "single points in four functionals, with PBE0's charges and bond orders, in the DFT code, 2 runs (4 to 13 atoms): 39 to 59 s each on 4 vCPUs (AMD EPYC).", "PBE0 single points without and with spin–orbit coupling, in the DFT code (17 atoms): 22 s on 8 vCPUs (AMD EPYC).", "CCSD(T) in a triple-zeta basis, and MP2 in a quadruple-zeta one, in the DFT code (17 atoms): 272 s on 32 vCPUs (AMD EPYC).", "PBE0 single points without and with spin–orbit coupling, in the DFT code, 2 runs (4 to 13 atoms): 26 to 27 s each on 4 vCPUs (AMD EPYC).", "CCSD(T) in a triple-zeta basis, and MP2 in a quadruple-zeta one, in the DFT code, 2 runs (4 to 13 atoms): 82 to 83 s each on 8 vCPUs (AMD EPYC).", "PBE0-D3(BJ) single points of the two unrelaxed fragments, in the DFT code (4 atoms): 12 s on 4 vCPUs (AMD EPYC)."]}